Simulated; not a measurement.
{"material": "amorphous SiO₂/largely crystalline HfO₂ with an oxide layer of 75% Nd and 25% Mo", "family": "dipole layers between amorphous silica and largely crystalline hafnia", "design": {"dopant": "Nd", "codopant": "Mo", "share": 25}, "added_cations_1e14_per_cm2": {"Mo": 1.81, "Nd": 5.44}, "method": "Learned potentials made this structure. NEP89 quenched the two films, and PET-MAD relaxed them, and then, with every mass set to 25 u, melted the middle of the stack at 5000 K, held it at 3200 K for 4.5 ps, cooled it to 1400 K in 9 ps and then to 100 K, and relaxed it. r²SCAN in our DFT code at 500 eV (PAW, Γ point, dipole correction) then relaxed it for up to 12 steps, towards 0.12 eV/Å. Atoms tagged 0 stayed where the potentials put them, and those tagged 2 moved as one body. The undoped stacks' and crystalline oxides' values were calculated beforehand in our DFT code, with the same PAW files. A threshold shift is the vacuum step of a blank, which is the same stack with a layer of HfO₂, less this stack's. The learned potential is poor for open 4f shells, so it melted La in place of Nd, and only the DFT relaxation tells the two apart. There Nd is trivalent, with its 4f electrons held in the core, so their levels are left out of the gap.", "check_against_measurements": "This method missed its check: for six elements, differences between mean shifts were 0.32 V off, where 0.25 was allowed and predicting no change gives 0.44. That supports a large change's direction, and not its size. The other quantities are unchecked. No measured shift was compared for Mo. No measured shift was compared for Nd.", "limits": "There is no silicon channel, gate metal or fixed charge, and the layer was put at the interface by hand. The potentials have no explicit long-range electrostatics. PET-MAD's energies favour large dipoles more than r²SCAN's do, so it probably exaggerates differences between layers. The slab's free faces can set its gap. The melt's height is fixed by an assumed volume for each oxide, which the added thickness mostly repeats.", "note": "This is one small glass. Its step scatters from glass to glass by 0.6 to 1.2 V, depending on the layer, so only the mean of many is a prediction. A state's shares are as our DFT code divides it among the atoms, and another division would give other shares.", "caution": "Some of these results are doubtful; see the notes after them.", "zero_of_the_shifts": "The blank only adds HfO₂ to HfO₂, which should shift nothing, yet its vacuum step lies 0.26 ± 0.05 V from that of the stack with no layer, for an unknown cause. So the zero of these shifts is unsure by about that much, and those from the blank were mostly more negative than the measured ones.", "threshold_shift_of_all_cells_V": {"mean": -0.444, "standard_error": 0.076, "cells": 126, "mean_from_the_stack_with_no_layer": -0.181}, "r2SCAN": {"vacuum_step_hafnia_less_silica_eV": -0.976, "slab_gap_eV": 2.884, "highest_filled_state_shares": {"O": 0.95, "Si": 0.04, "Hf": 0.0, "Mo": 0.0, "Nd": 0.01}, "lowest_empty_state_shares": {"O": 0.4, "Si": 0.0, "Hf": 0.03, "Mo": 0.54, "Nd": 0.03}, "threshold_shift_V": -0.879, "largest_force_left_eV_per_angstrom": 0.114, "dopants": {"Mo": {"effective_coordination_number": 4.17, "oxygen_bond_angstrom": 1.794, "share_of_its_oxygens_on_Si": 0.0, "share_of_its_oxygens_on_Hf": 0.44}, "Nd": {"effective_coordination_number": 6.17, "oxygen_bond_angstrom": 2.412, "share_of_its_oxygens_on_Si": 0.56, "share_of_its_oxygens_on_Hf": 0.41}}, "Si_O_Si_bridges": 41, "oxygens_on_one_Si": 14, "O_O_bonds": 0}, "structure_from_the_learned_potentials": {"cell_angstrom": [10.5, 10.5, 30.0], "elements": "O O O O O O O O O O Si O O Si O Si O Si Si Si O O Si O Si Si O O O O O O O O O Si Si Si Si O O O O Si Si Si Si O O O O O O Si O Si Si Si O Si Si O O O Si O O O O O O O Hf O O Hf O O O Hf Hf O Hf O Hf Hf Hf Hf O Hf O O Hf O O O Hf Hf Hf O O O O O O O O O O O O Hf Hf O Hf Hf O O O Hf O O Hf O O O O O Hf O O O O O O Hf O O Hf O O O O Hf O O O Mo O Nd O O Nd O Mo O O O Nd O O Nd Nd O O O Nd", "tags": "00000010100110011001011100111000000101111111001101010010101110101011111111121122221111221121212211222221111222121122121111112121212212212211222211111111111111111111111", "positions_angstrom": [[5.554, 1.892, 6.35], [6.562, 4.452, 5.842], [10.26, 9.547, 7.788], [0.335, 1.472, 8.906], [4.855, 10.169, 7.715], [3.696, 0.195, 5.374], [8.025, 6.68, 12.116], [0.95, 10.071, 5.461], [0.974, 0.616, 14.541], [6.982, 8.707, 7.816], [5.445, 3.518, 6.645], [4.123, 1.406, 16.626], [4.236, 2.103, 12.267], [2.313, 3.588, 6.278], [0.058, 5.784, 8.053], [3.465, 7.314, 9.754], [3.743, 6.944, 13.781], [0.138, 5.9, 6.439], [1.889, 1.726, 8.51], [2.971, 8.36, 13.895], [4.656, 7.613, 8.62], [2.064, 6.724, 9.212], [2.818, 1.108, 17.55], [7.923, 3.395, 9.446], [2.177, 0.62, 5.834], [10.296, 10.442, 9.116], [7.723, 4.122, 12.462], [1.94, 8.447, 12.576], [9.346, 2.204, 11.356], [8.821, 9.131, 5.757], [3.919, 3.954, 6.187], [5.776, 3.847, 8.234], [0.394, 7.495, 6.089], [2.238, 0.575, 7.443], [6.264, 9.827, 5.574], [5.762, 9.633, 13.969], [7.304, 8.705, 6.202], [2.872, 1.788, 11.489], [0.563, 6.123, 9.552], [9.718, 8.513, 12.784], [8.766, 0.549, 9.344], [6.544, 5.483, 10.374], [3.074, 8.845, 10.15], [3.921, 5.802, 12.597], [7.601, 5.665, 6.285], [6.919, 4.729, 9.038], [6.904, 10.071, 11.004], [4.17, 9.448, 13.739], [7.612, 5.646, 7.907], [3.883, 6.503, 11.084], [9.173, 5.46, 5.838], [2.491, 0.229, 11.868], [2.057, 3.175, 7.826], [10.387, 9.056, 6.245], [0.594, 9.748, 10.395], [5.102, 0.3, 6.231], [6.954, 5.438, 11.971], [5.566, 8.991, 8.58], [0.604, 4.855, 10.486], [2.032, 9.365, 11.218], [8.35, 1.976, 10.124], [7.103, 7.134, 5.748], [5.548, 5.512, 12.76], [1.957, 2.213, 5.412], [9.034, 7.826, 11.496], [1.336, 4.87, 5.928], [5.747, 9.506, 10.077], [8.16, 9.064, 10.856], [2.871, 4.665, 12.899], [10.03, 7.202, 10.347], [2.821, 1.779, 9.844], [6.422, 10.118, 12.545], [6.11, 0.563, 16.971], [8.151, 1.76, 20.887], [10.364, 9.506, 16.418], [1.232, 7.31, 23.093], [8.314, 7.13, 20.884], [7.047, 5.219, 15.619], [8.231, 5.945, 24.569], [9.982, 4.646, 24.198], [4.734, 2.061, 23.096], [4.734, 5.942, 24.566], [2.928, 6.322, 20.395], [4.525, 10.021, 20.368], [9.967, 0.956, 20.34], [10.146, 1.091, 15.944], [6.48, 9.894, 24.195], [6.484, 4.649, 24.196], [0.348, 3.219, 14.808], [4.628, 8.736, 18.851], [6.48, 8.422, 22.804], [3.176, 4.55, 19.791], [1.231, 2.06, 23.098], [8.8, 9.736, 20.213], [1.23, 8.75, 24.619], [8.23, 0.692, 24.573], [1.43, 8.371, 17.175], [10.084, 8.202, 20.526], [9.98, 9.896, 24.196], [2.983, 3.171, 22.812], [9.982, 3.172, 22.81], [8.229, 8.751, 24.616], [4.735, 3.502, 24.623], [2.249, 4.502, 16.034], [1.193, 7.064, 20.985], [4.701, 7.162, 20.943], [4.836, 2.015, 20.988], [4.728, 0.692, 24.568], [9.982, 8.421, 22.806], [2.982, 8.423, 22.806], [6.676, 9.91, 18.786], [8.231, 7.31, 23.091], [4.678, 3.305, 19.4], [1.213, 1.884, 20.967], [4.731, 7.31, 23.092], [2.983, 4.646, 24.198], [0.983, 9.85, 20.576], [1.232, 5.941, 24.567], [10.098, 4.162, 17.217], [6.518, 6.3, 20.433], [3.096, 1.842, 19.0], [1.522, 1.643, 16.795], [8.733, 9.486, 18.011], [6.604, 8.363, 14.458], [8.232, 3.503, 24.623], [9.884, 0.804, 18.383], [9.979, 5.893, 22.611], [7.991, 7.921, 16.908], [8.232, 2.059, 23.098], [0.608, 6.704, 16.492], [1.231, 3.499, 24.626], [2.974, 0.644, 22.612], [8.074, 0.248, 16.624], [2.982, 5.895, 22.612], [9.977, 0.643, 22.613], [2.647, 0.486, 20.517], [4.731, 8.75, 24.619], [6.479, 0.644, 22.612], [6.428, 0.745, 20.373], [5.052, 3.47, 14.653], [1.229, 0.691, 24.57], [6.483, 5.894, 22.608], [6.484, 3.172, 22.809], [2.98, 9.897, 24.196], [8.885, 1.296, 14.274], [10.362, 8.184, 18.609], [2.659, 10.045, 18.159], [0.507, 4.794, 15.915], [2.964, 7.502, 18.677], [10.307, 0.474, 12.711], [5.95, 0.474, 14.851], [1.559, 2.425, 12.238], [6.66, 2.116, 13.182], [5.918, 7.179, 18.713], [6.005, 3.879, 16.074], [10.086, 5.628, 14.415], [7.016, 1.22, 10.826], [2.325, 8.482, 15.361], [9.267, 7.695, 14.975], [5.027, 9.265, 16.975], [5.982, 1.812, 18.683], [10.408, 4.162, 12.457], [2.66, 2.569, 14.52], [7.019, 2.497, 16.303], [5.004, 4.328, 17.47], [6.183, 4.478, 20.0], [5.879, 7.209, 16.273]]}, "structure_after_r2SCAN": {"cell_angstrom": [10.5, 10.5, 30.0], "elements": "O O O O O O O O O O Si O O Si O Si O Si Si Si O O Si O Si Si O O O O O O O O O Si Si Si Si O O O O Si Si Si Si O O O O O O Si O Si Si Si O Si Si O O O Si O O O O O O O Hf O O Hf O O O Hf Hf O Hf O Hf Hf Hf Hf O Hf O O Hf O O O Hf Hf Hf O O O O O O O O O O O O Hf Hf O Hf Hf O O O Hf O O Hf O O O O O Hf O O O O O O Hf O O Hf O O O O Hf O O O Mo O Nd O O Nd O Mo O O O Nd O O Nd Nd O O O Nd", "tags": "00000010100110011001011100111000000101111111001101010010101110101011111111121122221111221121212211222221111222121122121111112121212212212211222211111111111111111111111", "positions_angstrom": [[5.554, 1.892, 6.35], [6.562, 4.452, 5.842], [10.26, 9.547, 7.788], [0.335, 1.472, 8.906], [4.855, 10.169, 7.715], [3.696, 0.195, 5.374], [8.044, 6.778, 12.076], [0.95, 10.071, 5.461], [0.954, 0.857, 14.453], [6.982, 8.707, 7.816], [5.445, 3.518, 6.645], [3.941, 1.748, 16.407], [4.187, 2.166, 12.244], [2.313, 3.588, 6.278], [0.058, 5.784, 8.053], [3.437, 7.382, 9.745], [3.713, 7.038, 13.823], [0.138, 5.9, 6.439], [1.889, 1.726, 8.51], [2.952, 8.467, 13.844], [4.656, 7.613, 8.62], [2.03, 6.781, 9.234], [2.649, 1.473, 17.357], [7.946, 3.43, 9.408], [2.177, 0.62, 5.834], [10.296, 10.442, 9.116], [7.683, 4.209, 12.434], [1.942, 8.49, 12.516], [9.345, 2.225, 11.284], [8.821, 9.131, 5.757], [3.919, 3.954, 6.187], [5.776, 3.847, 8.234], [0.394, 7.495, 6.089], [2.238, 0.575, 7.443], [6.264, 9.827, 5.574], [5.723, 9.802, 13.903], [7.304, 8.705, 6.202], [2.812, 1.867, 11.482], [0.518, 6.194, 9.561], [9.689, 8.669, 12.749], [8.759, 0.57, 9.29], [6.54, 5.516, 10.353], [3.057, 8.936, 10.094], [3.944, 5.935, 12.607], [7.601, 5.665, 6.285], [6.919, 4.729, 9.038], [6.88, 10.156, 10.957], [4.162, 9.523, 13.617], [7.612, 5.646, 7.907], [3.857, 6.63, 11.104], [9.173, 5.46, 5.838], [2.389, 0.314, 11.863], [2.057, 3.175, 7.826], [10.387, 9.056, 6.245], [0.565, 9.784, 10.41], [5.102, 0.3, 6.231], [6.958, 5.553, 11.941], [5.566, 8.991, 8.58], [0.487, 4.994, 10.574], [2.03, 9.431, 11.188], [8.352, 1.997, 10.059], [7.103, 7.134, 5.748], [5.579, 5.733, 12.736], [1.957, 2.213, 5.412], [9.037, 7.94, 11.46], [1.336, 4.87, 5.928], [5.724, 9.529, 10.073], [8.135, 9.155, 10.827], [2.961, 4.745, 12.902], [9.992, 7.342, 10.272], [2.814, 1.796, 9.84], [6.41, 10.269, 12.49], [5.943, 0.907, 16.795], [7.916, 2.176, 20.685], [10.158, 9.768, 16.192], [0.982, 7.768, 22.892], [8.058, 7.584, 20.694], [6.994, 5.621, 15.391], [7.981, 6.402, 24.368], [9.732, 5.103, 23.997], [4.484, 2.519, 22.895], [4.484, 6.399, 24.364], [2.698, 6.716, 20.211], [4.295, 10.458, 20.178], [9.737, 1.38, 20.11], [10.05, 1.393, 15.739], [6.23, 10.351, 23.994], [6.234, 5.106, 23.995], [0.258, 3.46, 14.694], [4.368, 9.157, 18.658], [6.23, 8.879, 22.602], [2.996, 4.974, 19.539], [0.981, 2.517, 22.896], [8.602, 10.153, 20.002], [0.98, 9.208, 24.417], [7.98, 1.15, 24.371], [1.23, 8.674, 17.0], [9.862, 8.616, 20.342], [9.73, 10.353, 23.995], [2.733, 3.628, 22.61], [9.732, 3.629, 22.609], [7.979, 9.208, 24.414], [4.485, 3.959, 24.421], [2.146, 4.811, 15.897], [0.98, 7.506, 20.8], [4.451, 7.58, 20.758], [4.613, 2.492, 20.775], [4.478, 1.15, 24.367], [9.732, 8.878, 22.605], [2.732, 8.88, 22.605], [6.463, 10.308, 18.614], [7.981, 7.767, 22.89], [4.503, 3.742, 19.14], [0.975, 2.33, 20.752], [4.481, 7.767, 22.89], [2.733, 5.103, 23.997], [0.76, 10.289, 20.385], [0.982, 6.398, 24.365], [9.981, 4.495, 17.081], [6.285, 6.706, 20.262], [2.922, 2.242, 18.784], [1.351, 2.028, 16.642], [8.54, 9.83, 17.82], [6.603, 8.58, 14.435], [7.983, 3.96, 24.421], [9.7, 1.171, 18.156], [9.729, 6.35, 22.409], [7.849, 8.173, 16.867], [7.982, 2.516, 22.897], [0.405, 7.004, 16.311], [0.981, 3.957, 24.424], [2.724, 1.101, 22.41], [7.869, 0.529, 16.415], [2.732, 6.352, 22.41], [9.727, 1.101, 22.412], [2.414, 0.937, 20.322], [4.481, 9.207, 24.418], [6.229, 1.101, 22.41], [6.183, 1.178, 20.172], [5.073, 3.647, 14.466], [0.979, 1.148, 24.369], [6.233, 6.351, 22.407], [6.234, 3.63, 22.608], [2.73, 10.354, 23.995], [8.844, 1.522, 14.049], [10.186, 8.556, 18.443], [2.486, 10.416, 17.963], [0.398, 5.079, 15.767], [2.726, 7.883, 18.499], [10.339, 0.565, 12.627], [5.815, 0.708, 14.703], [1.511, 2.556, 12.196], [6.521, 2.213, 13.036], [5.653, 7.577, 18.569], [6.013, 4.218, 15.84], [9.966, 5.822, 14.248], [6.982, 1.299, 10.733], [2.258, 8.698, 15.266], [9.061, 7.844, 14.883], [4.874, 9.58, 16.786], [5.773, 2.216, 18.472], [10.18, 4.159, 12.449], [2.599, 2.896, 14.415], [7.015, 2.846, 16.185], [4.96, 4.74, 17.189], [5.993, 4.89, 19.795], [5.792, 7.481, 16.271]]}, "notes_on_the_results": {"known_limit": "Where our DFT code holds a lanthanide's 4f shell in the core, it uses pslibrary's PAW files with an added f projector. That projector was set by agreement with VASP, so a repeat in VASP isn't wholly independent. "}, "run_times": ["melt and quench of 2 cells with the learned potential PET-MAD, 64 runs (167 atoms): 3,159 to 6,174 s each on 4 vCPUs (AMD EPYC).", "r²SCAN relaxation in our DFT code, 128 runs (167 atoms): 173 to 892 s each on 16 vCPUs (AMD EPYC, Intel Xeon).", "HSE06 single point in our DFT code, 4 runs (167 atoms): 528 to 905 s each on 16 vCPUs (AMD EPYC)."]}